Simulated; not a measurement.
{"formula": "Rh3Zn8", "space_group": "C2/m", "property": "electric field gradients and quadrupole couplings", "method": {"name": "r²SCAN", "program": "dft", "known_error": "In our tests on 74 crystals, 83 quadrupole couplings of various elements lay typically 10% from the measured ones, and within 25% four times in five, though small ones can be far off."}, "notes": ["The gradients are for atoms at rest. Vzz is the tensor's principal value of largest size. A coupling is the size of eQVzz/h, for the isotope's tabulated quadrupole moment Q (Stone, IAEA, INDC(NDS)-0833, 2021). A site's number counts its element's sites in the structure's order."], "caution": "Some of these results are doubtful; see the notes after them.", "values": {"sites": {"Rh1": {"Vzz_1e21_V_per_m2": -4.52, "asymmetry": 0.31}, "Rh2": {"Vzz_1e21_V_per_m2": -4.4, "asymmetry": 0.8}, "Zn1": {"Vzz_1e21_V_per_m2": -3.85, "asymmetry": 0.27, "Vzz_axis": "at 89° to its shortest bond (to Zn)", "isotope": "67Zn", "quadrupole_coupling_size_MHz": 11.4, "highest_NQR_line_MHz": 3.36}, "Zn2": {"Vzz_1e21_V_per_m2": -4.1, "asymmetry": 0.16, "Vzz_axis": "at 86° to its shortest bond (to Zn)", "isotope": "67Zn", "quadrupole_coupling_size_MHz": 12.1, "highest_NQR_line_MHz": 3.61}, "Zn3": {"Vzz_1e21_V_per_m2": 1.62, "asymmetry": 0.65, "Vzz_axis": "towards a neighbouring Zn", "isotope": "67Zn", "quadrupole_coupling_size_MHz": 4.78, "highest_NQR_line_MHz": 1.34}, "Zn4": {"Vzz_1e21_V_per_m2": 6.21, "asymmetry": 0.11, "Vzz_axis": "at 89° to its shortest bond (to Rh)", "isotope": "67Zn", "quadrupole_coupling_size_MHz": 18.3, "highest_NQR_line_MHz": 5.48}}}, "structure": {"cell": {"a": 8.702, "b": 3.625, "c": 9.654, "beta": 102.58}, "sites": [["Rh", "2a", 0, 0, 0], ["Rh", "4i", 0.0893, 0, 0.6478], ["Zn", "4i", 0.1851, 0, 0.2737], ["Zn", "4i", 0.2714, 0, 0.9092], ["Zn", "4i", 0.3649, 0, 0.54], ["Zn", "4i", 0.4567, 0, 0.1776]], "relaxed_in": "r²SCAN", "starting_structure": "a calculated one from the Alexandria database"}, "ground_state": {"method": "r²SCAN", "program": "dft", "energy_above_hull_meV_per_atom": 48, "magnetic_order": "none"}, "notes_on_the_results": {"notes": ["At Rh1 and Rh2, a coarser mesh of k-points may change the gradient by up to a quarter, or by 0.04 × 10²¹ V/m² where it is small."]}, "run_times": {"this_property": ["r²SCAN single point with electric field gradients, 2 runs (11 atoms): 16 s (588 k-points) and 27 s (1,440 k-points) on 16 vCPUs (AMD EPYC)."]}}